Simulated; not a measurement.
{"formula": "YPt2Au", "space_group": "I4/mmm", "property": "relaxed structure and formation energy", "method": {"name": "r²SCAN", "program": "our DFT code", "known_error": "On alloys and other crystals with few anions or none in our tests, it missed measured formation enthalpies by 0.05 eV per atom and volumes by 1.5% on average. Its competing phases and elements may have used any of our builds. Put on one zero, their energies agreed within 0.13 meV per atom in nine of ten, but about one magnetic run in fifty ended in another state."}, "notes": ["A learned potential took the relaxation's first steps, and DFT finished it. No distortion of lower symmetry was looked for, except any that an order of spins or orbitals brings, so the crystal may be unstable against one.", "The values with spin–orbit coupling rest on a further run, with no atom moved. All the others leave it out. In our tests on six compounds, our DFT code and VASP differed by 0.01 eV per atom on average in the coupling's effect on the formation energy.", "The hull is built from a list of measured and predicted phases of these elements, in the same method. Most of those were relaxed by a learned potential and then loosely by DFT, which in a few left the potential's cell as it was.", "In our tests the cohesive energies of 22 transition metals missed by 0.4 eV per atom on average, and a compound carries its elements' errors in proportion.", "The states at the Fermi level are averaged over about 0.1 eV.", "The formation energy is relative to hcp Y (ferromagnetic in r²SCAN, unlike the real metal; the moments lower that metal by about 40 meV per Y atom), fcc Pt and fcc Au.", "Our list of phases has no other structure of this formula, so none was compared."], "structure": {"cell": {"a": 4.184, "c": 8.263}, "sites": [["Y", "2a", 0, 0, 0], ["Pt", "4d", 0, 0.5, 0.25], ["Au", "2b", 0, 0, 0.5]], "relaxed_in": "r²SCAN", "before_relaxation": {"source": "a calculated one from the Alexandria database", "space_group": "I4/mmm", "cell": {"a": 4.223, "c": 8.314}, "sites": [["Y", "2a", 0, 0, 0], ["Pt", "4d", 0, 0.5, 0.25], ["Au", "2b", 0, 0, 0.5]]}}, "values": {"formation_energy_eV_per_atom": -0.909, "energy_above_hull_meV_per_atom": 66, "cohesive_energy_eV_per_atom": 5.64, "band_gap_eV": 0.0, "states_at_fermi_level_per_eV_per_atom": 0.3, "unenhanced_sommerfeld_coefficient_mJ_per_K2_per_mol_of_atoms": 0.71, "density_g_per_cm3": 15.52, "volume_Å3_per_atom": 18.09, "magnetic_order": "none", "formation_energy_with_spin_orbit_eV_per_atom": -0.876, "band_gap_with_spin_orbit_eV": 0.0, "states_at_fermi_level_with_spin_orbit_per_eV_per_atom": 0.31, "dimensions_of_bonding": 3, "is_polar": false, "nearest_neighbours_Å": {"Pt–Au": 2.94, "Y–Pt": 2.94}, "neighbours": {"Y": "8 Pt at 2.94 Å and 4 Au at 2.96 Å [cuboctahedron]", "Pt": "4 Y at 2.94 Å, 4 Au at 2.94 Å and 4 Pt at 2.96 Å [cuboctahedron]", "Au": "8 Pt at 2.94 Å and 4 Y at 2.96 Å [cuboctahedron]"}, "lowest_mixture_of_other_formulas": [{"formula": "Y2Pt5Au", "space_group": "Pbam", "share_of_atoms": 0.8, "formation_energy_eV_per_atom": -1.029, "structure_is_from": "Alexandria"}, {"formula": "YAu3", "space_group": "Pmmn", "share_of_atoms": 0.2, "formation_energy_eV_per_atom": -0.759, "structure_is_from": "the Materials Project"}], "energy_above_that_mixture_meV_per_atom": 66}, "notes_on_the_results": {"notes": ["No lower state came from starting with parallel spins."]}, "run_times": {"relaxation_and_ground_state": ["The learned potential PET-MAD, first guess at the structure, which DFT may not use (4 atoms): 7 s on 4 vCPUs (Intel Xeon).", "Our DFT code, r²SCAN single point, 4 runs (4 atoms): from 5 s (432 k-points, light settings) to 8 s (432 k-points, spin-polarised, light settings) on 4 vCPUs (Intel Xeon), summing to 26 s.", "Our DFT code, r²SCAN relaxation (4 atoms, 600 k-points, 4 steps): 8 s on 4 vCPUs (AMD EPYC).", "Our DFT code, r²SCAN relaxation (4 atoms, 3,200 k-points, 5 steps): 11 s on 16 vCPUs (Intel Xeon).", "Our DFT code, r²SCAN single point with band energies (4 atoms, 600 k-points, bands at 278 k-points): 15 s on 4 vCPUs (Intel Xeon).", "Our DFT code, r²SCAN single point with density of states (4 atoms, 2,025 k-points): 15 s on 4 vCPUs (Intel Xeon).", "Our DFT code, r²SCAN+SOC single point with density of states (4 atoms, 2,025 k-points): 13 s on 16 vCPUs (Intel Xeon).", "Together these used 11 vCPU-minutes."]}}